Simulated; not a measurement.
{"material": "monolayer MoTe₂ on HfSiS", "family": "contacts to monolayer semiconductors", "design": {"channel": "MoTe2", "contact": "HfSiS", "face": null}, "system": "monolayer MoTe₂ on HfSiS", "channel": "MoTe₂", "contact": "HfSiS", "contact_structure": "ZrSiS type", "contact_face": "(001)", "method": "One unstrained sheet on a slab of the contact, relaxed in r²SCAN+rVV10 by our DFT code, with 0.1 eV of Gaussian smearing, from a structure that the learned potential PET-MAD had chosen and relaxed. The free sheet's HSE06 band edges, with spin–orbit shifts from r²SCAN in VASP, are placed by the electrostatic potential at the sheet's innermost atoms. The values are the cells' weighted mean.", "check_against_measurements": {"summary": "Against published spectra of 18 monolayers on clean conductors (such as those of Bruix et al.), hole barriers were 0.20 eV off (root mean square, and 0.64 at worst), and the change from one channel to another 0.13 eV off, while three monolayer transistors' electron barriers (Xing et al. and Liu et al.) were 0.16 to 0.63 eV under the calculated ones. The change from one contact to another is much less sure: in those spectra it was 0.23 eV off, no better than predicting no change (0.20), and in devices, mostly of thicker flakes that were calculated as one sheet, it was 0.34 eV off against 0.42, a gain that rests on one laboratory's series, with only 5 of 14 large calculated changes measured at half their size or more. One more measured contact gave no result, as its relaxation didn't settle. A later comparison, with one spectrum each of MoSSe, WSSe, PtTe₂, phosphorene, arsenene and PbI₂ (such as that of Sakano et al.), was worse: their hole barriers were 0.38 eV off (0.73 for phosphorene), and a change of channel 0.41 eV, against 0.73 for predicting none. Beyond those, only the dichalcogenides of Mo and W, PtSe₂, InSe and GaSe were compared. The other properties, the metallic compounds and most of the other contacts weren't.", "properties": {"electron barrier": {"bar": "missed, with an error of 0.23 eV in a change of contact in spectra, against 0.20 for predicting no change, though it met the bar in devices and, over all the spectra, for a change of channel", "least_change_taken_as_resolved": "0.45 eV"}, "hole barrier": {"bar": "missed, with an error of 0.23 eV in a change of contact in spectra, against 0.20 for predicting no change, though it met the bar in devices and, over all the spectra, for a change of channel", "least_change_taken_as_resolved": "0.45 eV"}}, "failed": {"a barrier's change between two contacts, against spectra": "an error in a change of 0.23 eV, against a bar of 0.40 and 0.20 for predicting no change, though it beat that against devices"}}, "limits": "This is an ideal, clean and static contact to an undoped sheet, unlike a metal that is evaporated straight onto one. The free sheet's edges are moved rigidly, which leaves out the contact's screening of the gap and the mixing of their states. Barriers read from transistors can be far lower. Only pure Fe, Co and Ni have spin, and no charge density wave is looked for, though a contact's free top layer can relax into one. The sheet can shift one thin slab's work function by up to about 0.3 eV.", "definitions": "The electron barrier is the sheet's conduction edge less the Fermi level, and the hole barrier the Fermi level less its valence edge. The spacing is between the two facing planes of atoms. The work of separation parts the two without letting either relax.", "free_sheet": {"structure": "2H", "lattice_A": [3.539, 3.539], "ionisation_energy_eV": 5.079, "electron_affinity_eV": 3.703}, "values": {"electron_barrier_eV": 1.001, "hole_barrier_eV": 0.375, "work_function_of_slab_underside_eV": 4.728, "vacuum_level_change_on_adding_sheet_eV": -0.018, "rigid_work_of_separation_J_per_m2": 0.307, "spacing_between_outer_planes_A": 3.505}, "cells": [{"contact_thickness": "2 layers", "contact_strains": [0.0054, -0.0049], "area_A2": 86.76, "weight": 1, "values": {"electron_barrier_eV": 1.001, "hole_barrier_eV": 0.375, "work_function_of_slab_underside_eV": 4.728, "vacuum_level_change_on_adding_sheet_eV": -0.018, "rigid_work_of_separation_J_per_m2": 0.307, "spacing_between_outer_planes_A": 3.505}, "largest_force_eV_per_A": 0.034, "structure_from_learned_potential": {"cell_A": [[3.539, 0.0, 0.0], [-0.0, 24.517, 0.0], [0.0, 0.0, 35.479]], "symbols": ["Mo", "Te", "Te", "Mo", "Te", "Te", "Mo", "Te", "Te", "Mo", "Te", "Te", "Mo", "Te", "Te", "Mo", "Te", "Te", "Mo", "Te", "Te", "Mo", "Te", "Te", "S", "S", "S", "S", "S", "S", "S", "Hf", "Hf", "Hf", "Hf", "Hf", "Hf", "Hf", "Si", "Si", "Si", "Si", "Si", "Si", "Si", "Si", "Si", "Si", "Si", "Si", "Si", "Si", "Hf", "Hf", "Hf", "Hf", "Hf", "Hf", "Hf", "S", "S", "S", "S", "S", "S", "S", "S", "S", "S", "S", "S", "S", "S", "Hf", "Hf", "Hf", "Hf", "Hf", "Hf", "Hf", "Si", "Si", "Si", "Si", "Si", "Si", "Si", "Si", "Si", "Si", "Si", "Si", "Si", "Si", "Hf", "Hf", "Hf", "Hf", "Hf", "Hf", "Hf", "S", "S", "S", "S", "S", "S", "S"], "positions_A": [[2.849, 22.36, 26.682], [2.844, 24.404, 28.479], [2.839, 24.397, 24.89], [4.611, 25.423, 26.678], [4.619, 27.514, 28.407], [4.624, 27.405, 24.809], [2.849, 28.479, 26.576], [2.847, 30.592, 28.273], [2.842, 30.445, 24.687], [4.616, 31.546, 26.438], [4.623, 33.636, 28.159], [4.631, 33.539, 24.563], [2.853, 34.614, 26.344], [2.845, 36.656, 28.132], [2.837, 36.669, 24.548], [4.612, 37.693, 26.353], [4.622, 39.682, 28.204], [4.629, 39.792, 24.609], [2.852, 40.759, 26.45], [2.843, 42.726, 28.335], [2.838, 42.877, 24.748], [4.61, 43.823, 26.59], [4.619, 45.812, 28.45], [4.623, 45.909, 24.854], [-0.009, 21.009, 21.206], [0.01, 17.504, 21.197], [-0.004, 14.004, 21.197], [0.001, 10.508, 21.194], [0.006, 7.01, 21.195], [-0.008, 3.508, 21.201], [0.011, 0.0, 21.198], [1.771, 19.261, 20.218], [1.772, 15.758, 20.22], [1.771, 12.257, 20.217], [1.772, 8.758, 20.22], [1.771, 5.256, 20.218], [1.771, 1.753, 20.219], [1.771, 22.764, 20.219], [-0.001, 19.263, 18.1], [-0.001, 15.76, 18.099], [-0.001, 12.259, 18.098], [-0.001, 8.757, 18.098], [-0.001, 5.255, 18.099], [-0.001, 1.752, 18.1], [-0.001, 22.766, 18.101], [1.767, 21.014, 18.098], [1.768, 17.511, 18.097], [1.768, 14.01, 18.096], [1.768, 10.508, 18.096], [1.768, 7.006, 18.097], [1.767, 3.504, 18.097], [1.768, 0.0, 18.098], [0.0, 21.015, 15.966], [0.0, 17.512, 15.966], [0.0, 14.01, 15.966], [0.0, 10.508, 15.966], [0.0, 7.005, 15.966], [0.0, 3.502, 15.966], [0.0, 0.0, 15.966], [1.769, 19.264, 15.071], [1.769, 15.761, 15.071], [1.769, 12.259, 15.071], [1.769, 8.756, 15.071], [1.769, 5.254, 15.071], [1.769, 1.751, 15.071], [1.769, 22.766, 15.071], [0.0, 21.015, 13.132], [0.0, 17.512, 13.132], [0.0, 14.01, 13.132], [0.0, 10.508, 13.132], [0.0, 7.005, 13.132], [0.0, 3.502, 13.132], [0.0, 0.0, 13.132], [1.769, 19.264, 12.238], [1.769, 15.761, 12.238], [1.769, 12.259, 12.238], [1.769, 8.756, 12.238], [1.769, 5.254, 12.238], [1.769, 1.751, 12.238], [1.769, 22.766, 12.238], [0.0, 19.264, 10.103], [0.0, 15.761, 10.103], [0.0, 12.259, 10.103], [0.0, 8.756, 10.103], [0.0, 5.254, 10.103], [0.0, 1.751, 10.103], [0.0, 22.766, 10.103], [1.769, 21.015, 10.103], [1.769, 17.512, 10.103], [1.769, 14.01, 10.103], [1.769, 10.508, 10.103], [1.769, 7.005, 10.103], [1.769, 3.502, 10.103], [1.769, 0.0, 10.103], [0.0, 21.015, 7.982], [0.0, 17.512, 7.982], [0.0, 14.01, 7.982], [0.0, 10.508, 7.982], [0.0, 7.005, 7.982], [0.0, 3.502, 7.982], [0.0, 0.0, 7.982], [1.769, 19.264, 7.0], [1.769, 15.761, 7.0], [1.769, 12.259, 7.0], [1.769, 8.756, 7.0], [1.769, 5.254, 7.0], [1.769, 1.751, 7.0], [1.769, 22.766, 7.0]]}, "structure_after_dft": {"cell_A": [[3.539, 0.0, 0.0], [-0.0, 24.517, 0.0], [0.0, 0.0, 35.479]], "symbols": ["Mo", "Te", "Te", "Mo", "Te", "Te", "Mo", "Te", "Te", "Mo", "Te", "Te", "Mo", "Te", "Te", "Mo", "Te", "Te", "Mo", "Te", "Te", "Mo", "Te", "Te", "S", "S", "S", "S", "S", "S", "S", "Hf", "Hf", "Hf", "Hf", "Hf", "Hf", "Hf", "Si", "Si", "Si", "Si", "Si", "Si", "Si", "Si", "Si", "Si", "Si", "Si", "Si", "Si", "Hf", "Hf", "Hf", "Hf", "Hf", "Hf", "Hf", "S", "S", "S", "S", "S", "S", "S", "S", "S", "S", "S", "S", "S", "S", "Hf", "Hf", "Hf", "Hf", "Hf", "Hf", "Hf", "Si", "Si", "Si", "Si", "Si", "Si", "Si", "Si", "Si", "Si", "Si", "Si", "Si", "Si", "Hf", "Hf", "Hf", "Hf", "Hf", "Hf", "Hf", "S", "S", "S", "S", "S", "S", "S"], "positions_A": [[2.852, 22.362, 26.69], [2.84, 24.411, 28.481], [2.834, 24.39, 24.892], [4.608, 25.419, 26.675], [4.619, 27.518, 28.396], [4.625, 27.392, 24.805], [2.851, 28.473, 26.562], [2.839, 30.593, 28.254], [2.831, 30.434, 24.674], [4.607, 31.541, 26.418], [4.621, 33.635, 28.142], [4.629, 33.54, 24.558], [2.854, 34.616, 26.328], [2.837, 36.657, 28.125], [2.827, 36.679, 24.545], [4.604, 37.699, 26.347], [4.621, 39.684, 28.209], [4.629, 39.808, 24.621], [2.855, 40.767, 26.457], [2.839, 42.731, 28.35], [2.832, 42.888, 24.765], [4.606, 43.827, 26.603], [4.62, 45.819, 28.462], [4.625, 45.911, 24.868], [-0.012, 21.009, 21.219], [0.011, 17.501, 21.209], [-0.002, 14.003, 21.21], [-0.002, 10.509, 21.206], [0.012, 7.016, 21.206], [-0.013, 3.514, 21.217], [0.017, 0.004, 21.21], [1.768, 19.261, 20.224], [1.774, 15.757, 20.225], [1.767, 12.258, 20.222], [1.774, 8.76, 20.224], [1.769, 5.258, 20.224], [1.771, 1.756, 20.224], [1.772, 22.765, 20.225], [0.0, 19.262, 18.104], [0.001, 15.76, 18.103], [-0.0, 12.259, 18.101], [0.002, 8.758, 18.101], [0.0, 5.256, 18.103], [0.001, 1.753, 18.104], [0.001, 22.766, 18.104], [1.769, 21.014, 18.098], [1.771, 17.51, 18.097], [1.77, 14.009, 18.095], [1.77, 10.508, 18.095], [1.771, 7.008, 18.096], [1.769, 3.506, 18.097], [1.771, 0.002, 18.098], [0.0, 21.015, 15.946], [0.0, 17.512, 15.946], [0.0, 14.01, 15.946], [0.0, 10.508, 15.946], [0.0, 7.005, 15.946], [0.0, 3.502, 15.946], [0.0, 0.0, 15.946], [1.769, 19.264, 15.064], [1.769, 15.761, 15.064], [1.769, 12.259, 15.064], [1.769, 8.756, 15.064], [1.769, 5.254, 15.064], [1.769, 1.751, 15.064], [1.769, 22.766, 15.064], [0.0, 21.015, 13.146], [0.0, 17.512, 13.146], [0.0, 14.01, 13.146], [0.0, 10.508, 13.146], [0.0, 7.005, 13.146], [0.0, 3.502, 13.146], [0.0, 0.0, 13.146], [1.769, 19.264, 12.266], [1.769, 15.761, 12.266], [1.769, 12.259, 12.266], [1.769, 8.756, 12.266], [1.769, 5.254, 12.266], [1.769, 1.751, 12.266], [1.769, 22.766, 12.266], [0.0, 19.264, 10.111], [0.0, 15.761, 10.111], [0.0, 12.259, 10.111], [0.0, 8.756, 10.111], [0.0, 5.254, 10.111], [0.0, 1.751, 10.111], [0.0, 22.766, 10.111], [1.769, 21.015, 10.111], [1.769, 17.512, 10.111], [1.769, 14.01, 10.111], [1.769, 10.508, 10.111], [1.769, 7.005, 10.111], [1.769, 3.502, 10.111], [1.769, 0.0, 10.111], [0.0, 21.015, 7.986], [0.0, 17.512, 7.986], [0.0, 14.01, 7.986], [0.0, 10.508, 7.986], [0.0, 7.005, 7.986], [0.0, 3.502, 7.986], [0.0, 0.0, 7.986], [1.769, 19.264, 6.991], [1.769, 15.761, 6.991], [1.769, 12.259, 6.991], [1.769, 8.756, 6.991], [1.769, 5.254, 6.991], [1.769, 1.751, 6.991], [1.769, 22.766, 6.991]]}}], "run_times": ["starting structure from the learned potential PET-MAD (108 atoms): 61 s on 16 vCPUs (AMD EPYC).", "r²SCAN+rVV10 relaxation in our DFT code (108 atoms): 766 s on 60 vCPUs (AMD EPYC).", "r²SCAN+rVV10 single point in our DFT code (108 atoms): 537 s on 60 vCPUs (Intel Xeon).", "r²SCAN+rVV10 single points on the whole and its two parts in our DFT code (108 atoms): 303 s on 60 vCPUs (AMD EPYC)."]}